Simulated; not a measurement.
{"formula": "Nb4GeC2P", "space_group": "P-6m2", "property": "optical response and colour of a metal", "method": {"name": "r²SCAN", "program": "dft", "known_error": "In our tests on 21 metals, its reflectance near 633 nm missed the measured one by 4 percentage points in the median, but by 19 to 28 in copper, TiN and AuAl₂, and in an earlier test by 38 in VN."}, "notes": ["The spectrum is that of independent particles, without local fields or spin–orbit coupling. The free electrons' damping isn't calculated, but taken as 0.1 eV. The transitions between bands are smeared by 0.1 eV, and their lifetimes, which would smooth peaks and dips, are left out.", "A reflectance is a flat surface's at normal incidence, and the colour is that of its mirror reflection in daylight. They and ε are means over polarisations. The film is free-standing and has that mean ε, and the sunlight is AM1.5G. The sphere is far smaller than the wavelength, and a value for a range is a mean over photon energy.", "The lowest plasmon is taken as the first energy at which ε₁ rises through zero with an ε₂ under 2, or under 5 if that zero is sharp. The strongest peak of energy loss can lie far higher. Over 8 eV ε₁ often grazes zero, so the plasmon can be many eV wide, and another zero could have counted. Its energy hasn't been tested against measurement."], "structure": {"cell": {"a": 3.292, "c": 11.939}, "sites": [["Nb", "2g", 0, 0, 0.3553], ["Nb", "2h", "1/3", "2/3", 0.1619], ["Ge", "1a", 0, 0, 0], ["C", "2i", "2/3", "1/3", 0.2558], ["P", "1d", "1/3", "2/3", 0.5]], "relaxed_in": "r²SCAN", "starting_structure": "a calculated one from the Open Quantum Materials Database"}, "values": {"unscreened_plasma_energy_of_free_electrons_eV": 4.34, "least_unscreened_plasma_energy_over_polarisations_eV": 4.23, "polarisation_of_plasmon_and_onset": "none, as they are those of the mean ε", "lowest_plasmon_eV": 21.26, "interband_onset_eV": null, "reflectance_percent": {"450 nm": 49, "550 nm": 54, "633 nm": 53, "650 nm": 54}, "permittivity_at_633_nm": {"ε1": 2.3, "ε2": 20}, "interband_ε2": {"0.5 eV": 49, "0.75 eV": 35, "1 eV": 43, "1.25 eV": 32, "1.5 eV": 27, "2 eV": 20, "3 eV": 15, "5 eV": 11}, "colour_CIELAB": {"L*": 78, "a*": -1, "b*": 4, "C*": 4}, "sunlight_absorbed_by_an_opaque_piece_percent": 43, "daylight_through_a_10_nm_film_percent": 22, "width_of_hyperbolic_range_eV": 0.0, "absorption_of_a_small_sphere_in_water_um2_per_um3": {"400 to 700 nm": 13, "700 to 1350 nm": 4.5}, "mean_interband_ε2_from_800_to_2500_nm": 36}, "ground_state": {"method": "r²SCAN", "program": "dft", "energy_above_hull_meV_per_atom": 6, "magnetic_order": "none"}, "notes_on_the_results": {"notes": ["The free electrons' plasma energy is 4.34 eV (4.2 across c and 4.6 along c). The mean ε₁ first rises through zero at 0.76 eV, but with an ε₂ of 39 that is too damped to count as a plasmon. The lowest zero that is sharp, or has little loss, is the plasmon at 21.26 eV.", "The mean ε₂ of the transitions between bands is already over 1 at 0.3 eV, the lowest energy that is looked at, so no onset is given. A clear window, in which it stays under 1 just above the plasmon, is looked for only where the plasmon lies under 5 eV.", "At 633 nm, by axis, ε is 7.3 + 19i across c and −7.7 + 23i along c. Depending on the polarisation, it reflects 48% across c and 63% along c, a contrast of 14 points by the unrounded values.", "The absorption of a small sphere of it in water has no strong, clear peak between 0.5 and 5 eV, but rises to 44 μm² per μm³ by 5 eV. The sphere's plasmon needs ε₁ near −3.5 and a small ε₂.", "From 1.19 eV to 3.89 eV, ε₁ is negative for one polarisation and positive for another, and that is the widest of several such stretches. But to count as hyperbolic it has to be larger in size than ε₂ in both, and no such range is 0.05 eV wide. Within that stretch it comes nearest at 1.94 eV, where ε is 6.9 + 19i across c and −8.2 + 23i along c."]}, "run_times": {"this_property": ["r²SCAN single point with independent-particle optics (8 atoms, 676 k-points, 98 bands, k·p interpolation between the k-points): 64 s on 4 vCPUs (AMD EPYC)."]}}